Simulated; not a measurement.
{"formula": "BiScS3", "space_group": "P2_1/m", "property": "point defect", "of": {"defect": "Sn on Bi's site"}, "method": {"name": "r²SCAN+rVV10 supercell at one k-point, searched from several starting structures in PBEsol, corrected for its size, and set against HSE06's band edges", "program": "VASP 6.6.1, with our DFT code for the band edges and the permittivity, and pydefect 0.10.1 for the correction", "known_error": "Twenty donors' levels were 0.15 eV from measured ones on average, but the seven deeper than 0.1 eV were 0.4 off and the worst 1.4, and localised holes were up to 0.8 eV too deep; formation energies were 0.5 eV off for Schottky and Frenkel pairs, nearly all in halides, and a like calculation of neutral oxygen vacancies was 0.8 eV off."}, "notes": ["Charges from +1 to −1 were calculated, in a supercell of 50 atoms whose images lie 10.0 Å apart. There, at one mean-value k-point, away from Γ, VASP relaxed nine defect structures with PBEsol, and then, with r²SCAN+rVV10, the best at each charge that the defect held. A relaxation stops, often at its first step in the second functional, once it is predicted to gain under 4 meV more in the first or 8 meV in the second, and that gain is counted. One that runs out of steps may have up to 50 meV left. The size correction (after Kumagai and Oba) uses a static permittivity of 13 to 47 by axis.", "The remaining notes are on the crystal's structure and ground state.", "Without spin–orbit coupling, the gap in r²SCAN+rVV10 of a compound of Pb, Bi or Po can be far wider than the real one, as it is in PbTe and Bi₂Te₃.", "With spin–orbit coupling a gap in r²SCAN+rVV10 is usually too narrow, so it needn't be nearer the real one than the gap without."], "caution": "Some of these results are doubtful; see the notes after them.", "structure": {"cell": {"a": 6.365, "b": 3.831, "c": 10.6, "beta": 103.85}, "sites": [["Bi", "2e", 0.1316, 0.25, 0.1599], ["Sc", "2e", 0.2622, 0.25, 0.5174], ["S", "2e", 0.5184, 0.25, 0.3557], ["S", "2e", 0.7262, 0.25, 0.9698], ["S", "2e", 0.9536, 0.25, 0.6301]], "relaxed_in": "r²SCAN+rVV10", "starting_structure": "a calculated one from the Alexandria database"}, "values": {"host_band_gap_eV": 1.81, "stable_charges": [1, 0, -1], "transition_levels": [{"charges": "+1/0", "above_valence_band_eV": 0.83, "below_conduction_band_eV": 0.98}, {"charges": "0/-1", "above_valence_band_eV": 0.87, "below_conduction_band_eV": 0.95, "kind": "hole localised at the defect"}], "formation_energy_with_fermi_level_at_valence_band_top_eV": {"+1": -0.28, "0": 0.54, "-1": 1.41}, "formation_energy_with_fermi_level_in_mid_gap_eV": 0.5, "growth_for_these_energies": {"favours_the_defect": "most", "chemical_potentials_from_elements_at_0_K_eV": {"Sn": -0.53, "Bi": -0.36}, "in_equilibrium_with": ["the phases into which the crystal would decompose, in its place", "solid Bi₂S₃ from the Materials Project", "solid Sn₂S₃ from the Materials Project"]}, "unpaired_electrons": {"+1": 0, "0": 1, "-1": 0}}, "ground_state": {"method": "r²SCAN+rVV10", "program": "our DFT code", "energy_above_hull_meV_per_atom": 50, "magnetic_order": "none"}, "notes_on_the_results": {"notes": ["Aligned by the mean electrostatic potential, HSE06's valence-band top lies 0.22 eV below r²SCAN+rVV10's, and its conduction-band bottom 0.24 eV above r²SCAN+rVV10's, whose gap is 1.35 eV with the supercell's settings. These values leave out spin–orbit coupling, which narrows the ground state's gap by 0.29 eV. Unless it is said below, a deep level stays put while those edges move, so its depth changes by that edge's shift.", "At the level (0/−1) the hole is localised on a single Sn (one with 4 S neighbours). Its energy is taken from the orbital that it empties, in the distorted cell with that orbital filled, since r²SCAN would spread it out, and moves with the valence-band top from r²SCAN to HSE06. In our tests holes that spread this far over their neighbours came out 0.2 to 0.3 eV too deep in a cell of the usual size.", "At a charge of −1, it has 6 S at 2.66 to 3.15 Å, where Bi had 6 S at 2.64 to 3.08 Å. At a charge of +1, it has 6 S at 2.51 to 2.79 Å, where Bi had 6 S at 2.64 to 3.08 Å. At a charge of 0 the defect has the localised hole. 36% of its orbital is on one Sn, with 27% in all on three S nearby. The Sn's 4 bonds to S, of 2.66 to 2.92 Å, shorten by between 0.11 and 0.15 Å.", "These energies put the crystal 50 meV per atom above its competing phases of other formulas, so it is taken as level with them, which narrows the chemical potentials' range or fixes them.", "The following capture's numbers are only for information, and aren't settled, since the carrier is loosely trapped, and in GaN such a one's emission came out 0.8 eV too low. At a charge of 0 the defect can capture an electron from the conduction-band bottom, which frees 0.95 eV. The atoms then move, by 3.1 amu^½ Å in mass-weighted distance, and give 0.44 eV to phonons, so the emission peaks at 0.50 eV. Of that relaxation, 0.14 eV is the correction for the cell's size, mostly for the ions' polarisation beyond it. The motion and its forces are only those within the cell. By the forces that set off that motion, the phonons' mean energy is 30 meV, and so the Huang–Rhys factor is 15. That makes the band 0.27 eV wide at half its height in the cold, and 0.38 eV at 300 K. The two states' parabolas cross 0.14 eV up, which is the classical barrier to capture without light. Any error in HSE06's gap passes into these energies.", "With the Fermi level less than 0.28 eV above the valence-band top, or less than 0.40 eV below the conduction-band bottom, its energy is below zero, so it would form until it had pushed the Fermi level back.", "The charge 0 is stable by only 0.02 eV, which is within this method's error, so it may not be stable at all. Only the nearest neighbours are listed, so longer bonds may be left out."]}, "run_times": {"this_property": ["Our DFT code, r²SCAN single point, 2 runs (10 atoms): 9 s (36 k-points) and 20 s (150 k-points) on 4 vCPUs (AMD EPYC).", "Our DFT code, r²SCAN single point with band energies (10 atoms, 36 k-points, bands at 101 k-points): 8 s on 16 vCPUs (AMD EPYC).", "Our DFT code, r²SCAN single point with band energies, 2 runs (10 atoms, 36 k-points): 10 s (bands at 24 k-points) and 13 s (bands at 10 k-points) on 4 vCPUs (AMD EPYC).", "Our DFT code, HSE06 single point with band energies (10 atoms, 60 k-points, bands at 1 k-point): 2.0 min on 16 vCPUs (AMD EPYC).", "Our DFT code, r²SCAN single point with band energies (10 atoms, 80 k-points, bands at 4 k-points): 11 s on 4 vCPUs (AMD EPYC).", "Our DFT code, r²SCAN DFPT Γ-point phonons, permittivity and Born charges with their ground state (10 atoms, 60 k-points, further k-points of its own for the field's response): 32 s on 16 vCPUs (AMD EPYC).", "pydefect, finite-size charge corrections, 15 runs: 2 to 4 s each on 4 vCPUs (AMD EPYC), summing to 44 s.", "Its runs, timed or not, include those on the perfect crystal, and any on an element, but not those behind its hull of competing phases."]}}